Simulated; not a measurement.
{"material": "amorphous Al₀.₅In₀.₅O₁.₀₉N₀.₂₇ on GaN", "family": "amorphous insulators on GaN and silicon carbide", "design": {"channel": "GaN", "host": "In", "guest": "Al", "share": 0.5, "nitrogen": 0.2}, "what": "one periodic stack of amorphous Al₀.₅In₀.₅O₁.₀₉N₀.₂₇ and GaN(0001), with two interfaces", "formula": "Al27Ga120In27H18N136O66", "method": "Quenched from the melt with the learned potential PET-MAD, and partly relaxed in r²SCAN with the channel's inner planes held. The barriers use this stack's line-up, HSE06 edges for the channel, and dielectric-dependent PBE0 edges for the vibrating glass. The channel is two mirrored halves, whose backs are capped with hydrogen and face each other across a gap.", "check_against_measurements": {"summary": "Barriers for holes were compared with 18 photoemission values from three groups, mostly of simple oxides on GaN. A change of insulator within one group's values was 0.63 eV off, against 1.03 eV for predicting no change, but among the metal oxides alone it was hardly better than predicting no change. Barriers for electrons failed the same check (1.6 eV off, no better than no change), and oxynitrides, the interface's own dipole and the other properties are unchecked.", "properties": {"barrier for holes": {"bar": "missed, with an error in a change of 0.63 eV, where 0.5 was allowed and predicting no change gives 1.03", "least_change_taken_as_resolved": "0.65 eV"}}, "failed": {"barrier for electrons": "an error in a change of 1.63 eV, against a bar of 0.50 and 1.60 for predicting no change"}}, "known_limit": "Against 12 measured cases on GaN and SiC, ten of this method's conduction edges were within about 0.8 eV, as often high as low. MgO's was about 3 eV too low, and that of an oxide of Al and Ti 1.5 eV too high. So a change in the barrier for electrons between insulators was no better than predicting none.", "caveats": ["By our own rule, a cell is partly crystallised if its cations' strongest Bragg peak is over half a perfect crystal's. Glassy ones have 0.15 to 0.4 of it, and some lie between.", "The hybrid's gaps of these glasses can miss those of real films by about 2 eV either way. Silica's is 9.9 eV against a measured 8.9 (Afanas'ev and Stesmans, 2000), and MgO's barriers on GaN are 2.3 eV for holes and 0.1 for electrons, against a measured 1.2 and 2.8 (Supardan and colleagues, 2019)."], "against_photoemission": "This very pair wasn't compared. In the check's Al₂O₃ on GaN, the insulator's conduction edge over the channel's valence edge is 0.13 eV above the median of 3 series of measurements (whose values span 0.8 eV), and the barrier for holes is within 0.1 eV of the median of 2 series of measurements (whose values span 0.8 eV). In the check's Al₀.₆₄Ti₀.₃₆O₁.₆₈ on GaN, the insulator's conduction edge over the channel's valence edge is 1.55 eV above one group's measured value, and the barrier for holes is 0.66 eV above one group's measured value. Nitrogen moves the valence edge, and this design may miss by another amount.", "quench_ps": 14.1, "partly_crystallised": false, "strongest_bragg_peak_of_the_cations": 0.247, "barriers_ev": {"electrons": -0.657, "holes": 0.572}, "r2scan_gap_at_one_k_point_ev": 1.12, "largest_force_left_ev_angstrom": 0.03, "structure_from_learned_potential": {"lattice_angstrom": [[9.567, 5.524, 0.0], [-9.567, 5.524, 0.0], [0.0, 0.0, 48.239]], "sites_fractional": [["Ga", 0.0066, 0.4978, 0.5814], ["Ga", 0.1732, 0.8327, 0.5818], ["Ga", 0.0047, 0.9961, 0.5794], ["Ga", 0.1748, 0.3352, 0.5796], ["Ga", 0.3387, 0.663, 0.5822], ["Ga", 0.3424, 0.1624, 0.5822], ["Ga", 0.5077, 0.4977, 0.5831], ["Ga", 0.6707, 0.83, 0.5792], ["Ga", 0.5071, 0.9944, 0.5855], ["Ga", 0.6734, 0.3292, 0.5835], ["Ga", 0.8371, 0.6642, 0.5811], ["Ga", 0.8423, 0.1634, 0.5805], ["N", 0.1719, 0.6654, 0.5689], ["N", 0.3418, 0.9956, 0.5691], ["N", 0.1744, 0.1654, 0.5687], ["N", 0.3416, 0.4996, 0.568], ["N", 0.5018, 0.8306, 0.5685], ["N", 0.5071, 0.3295, 0.5684], ["N", 0.6722, 0.6635, 0.5669], ["N", 0.839, 0.9973, 0.567], ["N", 0.6715, 0.1613, 0.5697], ["N", 0.8387, 0.4965, 0.5687], ["N", 0.006, 0.8306, 0.5677], ["N", 0.0051, 0.3326, 0.5673], ["Ga", 0.1674, 0.6667, 0.5282], ["Ga", 0.3351, 0.9996, 0.5285], ["Ga", 0.1685, 0.1668, 0.5279], ["Ga", 0.3355, 0.5008, 0.5278], ["Ga", 0.4996, 0.8336, 0.5282], ["Ga", 0.5012, 0.3333, 0.5285], ["Ga", 0.6668, 0.6654, 0.5275], ["Ga", 0.8337, 0.9996, 0.5271], ["Ga", 0.6662, 0.1657, 0.5288], ["Ga", 0.8332, 0.4989, 0.5282], ["Ga", 0.0005, 0.8324, 0.5275], ["Ga", 0.0002, 0.3335, 0.5273], ["N", 0.0, 0.5, 0.5145], ["N", 0.1667, 0.8333, 0.5145], ["N", 0.0, 0.0, 0.5145], ["N", 0.1667, 0.3333, 0.5145], ["N", 0.3333, 0.6667, 0.5145], ["N", 0.3333, 0.1667, 0.5145], ["N", 0.5, 0.5, 0.5145], ["N", 0.6667, 0.8333, 0.5145], ["N", 0.5, 0.0, 0.5145], ["N", 0.6667, 0.3333, 0.5145], ["N", 0.8333, 0.6667, 0.5145], ["N", 0.8333, 0.1667, 0.5145], ["Ga", 0.0, 0.5, 0.474], ["Ga", 0.1667, 0.8333, 0.474], ["Ga", 0.0, 0.0, 0.474], ["Ga", 0.1667, 0.3333, 0.474], ["Ga", 0.3333, 0.6667, 0.474], ["Ga", 0.3333, 0.1667, 0.474], ["Ga", 0.5, 0.5, 0.474], ["Ga", 0.6667, 0.8333, 0.474], ["Ga", 0.5, 0.0, 0.474], ["Ga", 0.6667, 0.3333, 0.474], ["Ga", 0.8333, 0.6667, 0.474], ["Ga", 0.8333, 0.1667, 0.474], ["N", 0.1667, 0.6667, 0.4607], ["N", 0.3333, 1.0, 0.4607], ["N", 0.1667, 0.1667, 0.4607], ["N", 0.3333, 0.5, 0.4607], ["N", 0.5, 0.8333, 0.4607], ["N", 0.5, 0.3333, 0.4607], ["N", 0.6667, 0.6667, 0.4607], ["N", 0.8333, 1.0, 0.4607], ["N", 0.6667, 0.1667, 0.4607], ["N", 0.8333, 0.5, 0.4607], ["N", 0.0, 0.8333, 0.4607], ["N", 1.0, 0.3333, 0.4607], ["Ga", 0.1667, 0.6667, 0.4201], ["Ga", 0.3333, 1.0, 0.4201], ["Ga", 0.1667, 0.1667, 0.4201], ["Ga", 0.3333, 0.5, 0.4201], ["Ga", 0.5, 0.8333, 0.4201], ["Ga", 0.5, 0.3333, 0.4201], ["Ga", 0.6667, 0.6667, 0.4201], ["Ga", 0.8333, 1.0, 0.4201], ["Ga", 0.6667, 0.1667, 0.4201], ["Ga", 0.8333, 0.5, 0.4201], ["Ga", 0.0, 0.8333, 0.4201], ["Ga", 1.0, 0.3333, 0.4201], ["N", 0.0, 0.5, 0.4069], ["N", 0.1667, 0.8333, 0.4069], ["N", 0.0, 0.0, 0.4069], ["N", 0.1667, 0.3333, 0.4069], ["N", 0.3333, 0.6667, 0.4069], ["N", 0.3333, 0.1667, 0.4069], ["N", 0.5, 0.5, 0.4069], ["N", 0.6667, 0.8333, 0.4069], ["N", 0.5, 0.0, 0.4069], ["N", 0.6667, 0.3333, 0.4069], ["N", 0.8333, 0.6667, 0.4069], ["N", 0.8333, 0.1667, 0.4069], ["Ga", 0.0, 0.5, 0.3663], ["Ga", 0.1667, 0.8333, 0.3663], ["Ga", 0.0, 0.0, 0.3663], ["Ga", 0.1667, 0.3333, 0.3663], ["Ga", 0.3333, 0.6667, 0.3663], ["Ga", 0.3333, 0.1667, 0.3663], ["Ga", 0.5, 0.5, 0.3663], ["Ga", 0.6667, 0.8333, 0.3663], ["Ga", 0.5, 0.0, 0.3663], ["Ga", 0.6667, 0.3333, 0.3663], ["Ga", 0.8333, 0.6667, 0.3663], ["Ga", 0.8333, 0.1667, 0.3663], ["N", 0.1667, 0.6667, 0.353], ["N", 0.3333, 1.0, 0.353], ["N", 0.1667, 0.1667, 0.353], ["N", 0.3333, 0.5, 0.353], ["N", 0.5, 0.8333, 0.353], ["N", 0.5, 0.3333, 0.353], ["N", 0.6667, 0.6667, 0.353], ["N", 0.8333, 1.0, 0.353], ["N", 0.6667, 0.1667, 0.353], ["N", 0.8333, 0.5, 0.353], ["N", 0.0, 0.8333, 0.353], ["N", 1.0, 0.3333, 0.353], ["H", 0.3333, 1.0, 0.3319], ["H", 0.1667, 0.1667, 0.3319], ["H", 0.3333, 0.5, 0.3319], ["H", 0.5, 0.8333, 0.3319], ["H", 0.6667, 0.6667, 0.3319], ["H", 0.6667, 0.1667, 0.3319], ["H", 0.8333, 0.5, 0.3319], ["H", 0.0, 0.8333, 0.3319], ["H", 1.0, 0.3333, 0.3319], ["Ga", 0.9926, 0.5012, 0.0012], ["Ga", 0.1647, 0.8346, 0.9976], ["Ga", 0.9978, 0.9994, 0.0015], ["Ga", 0.1651, 0.3348, 0.0032], ["Ga", 0.3276, 0.6661, 0.9999], ["Ga", 0.3346, 0.168, 0.9989], ["Ga", 0.4984, 0.4989, 0.0002], ["Ga", 0.6645, 0.8368, 0.9995], ["Ga", 0.4984, 0.0001, 0.9977], ["Ga", 0.6658, 0.3331, 0.9996], ["Ga", 0.8276, 0.6658, 0.0], ["Ga", 0.8345, 0.1693, 0.9984], ["N", 0.1632, 0.6692, 0.013], ["N", 0.3316, 0.9992, 0.0124], ["N", 0.167, 0.1658, 0.0136], ["N", 0.333, 0.5022, 0.014], ["N", 0.4957, 0.8329, 0.0124], ["N", 0.4986, 0.333, 0.0133], ["N", 0.6627, 0.6687, 0.0134], ["N", 0.8315, 0.0002, 0.0135], ["N", 0.665, 0.1648, 0.0125], ["N", 0.826, 0.5013, 0.0145], ["N", 0.9981, 0.8319, 0.0128], ["N", 0.9984, 0.3366, 0.0142], ["Ga", 0.1664, 0.6675, 0.0534], ["Ga", 0.3332, 0.9995, 0.0529], ["Ga", 0.1675, 0.1661, 0.054], ["Ga", 0.3342, 0.5011, 0.0541], ["Ga", 0.4996, 0.8338, 0.0531], ["Ga", 0.5001, 0.3331, 0.0535], ["Ga", 0.6664, 0.6672, 0.0536], ["Ga", 0.8328, 0.0002, 0.0537], ["Ga", 0.6663, 0.1661, 0.053], ["Ga", 0.8319, 0.5001, 0.0541], ["Ga", 0.0001, 0.8326, 0.0534], ["Ga", 0.9991, 0.3335, 0.0541], ["N", 0.0, 0.5, 0.0671], ["N", 0.1667, 0.8333, 0.0671], ["N", 0.0, 0.0, 0.0671], ["N", 0.1667, 0.3333, 0.0671], ["N", 0.3333, 0.6667, 0.0671], ["N", 0.3333, 0.1667, 0.0671], ["N", 0.5, 0.5, 0.0671], ["N", 0.6667, 0.8333, 0.0671], ["N", 0.5, 0.0, 0.0671], ["N", 0.6667, 0.3333, 0.0671], ["N", 0.8333, 0.6667, 0.0671], ["N", 0.8333, 0.1667, 0.0671], ["Ga", 0.0, 0.5, 0.1077], ["Ga", 0.1667, 0.8333, 0.1077], ["Ga", 0.0, 0.0, 0.1077], ["Ga", 0.1667, 0.3333, 0.1077], ["Ga", 0.3333, 0.6667, 0.1077], ["Ga", 0.3333, 0.1667, 0.1077], ["Ga", 0.5, 0.5, 0.1077], ["Ga", 0.6667, 0.8333, 0.1077], ["Ga", 0.5, 0.0, 0.1077], ["Ga", 0.6667, 0.3333, 0.1077], ["Ga", 0.8333, 0.6667, 0.1077], ["Ga", 0.8333, 0.1667, 0.1077], ["N", 0.1667, 0.6667, 0.121], ["N", 0.3333, 1.0, 0.121], ["N", 0.1667, 0.1667, 0.121], ["N", 0.3333, 0.5, 0.121], ["N", 0.5, 0.8333, 0.121], ["N", 0.5, 0.3333, 0.121], ["N", 0.6667, 0.6667, 0.121], ["N", 0.8333, 1.0, 0.121], ["N", 0.6667, 0.1667, 0.121], ["N", 0.8333, 0.5, 0.121], ["N", 0.0, 0.8333, 0.121], ["N", 1.0, 0.3333, 0.121], ["Ga", 0.1667, 0.6667, 0.1615], ["Ga", 0.3333, 1.0, 0.1615], ["Ga", 0.1667, 0.1667, 0.1615], ["Ga", 0.3333, 0.5, 0.1615], ["Ga", 0.5, 0.8333, 0.1615], ["Ga", 0.5, 0.3333, 0.1615], ["Ga", 0.6667, 0.6667, 0.1615], ["Ga", 0.8333, 1.0, 0.1615], ["Ga", 0.6667, 0.1667, 0.1615], ["Ga", 0.8333, 0.5, 0.1615], ["Ga", 0.0, 0.8333, 0.1615], ["Ga", 1.0, 0.3333, 0.1615], ["N", 0.0, 0.5, 0.1748], ["N", 0.1667, 0.8333, 0.1748], ["N", 0.0, 0.0, 0.1748], ["N", 0.1667, 0.3333, 0.1748], ["N", 0.3333, 0.6667, 0.1748], ["N", 0.3333, 0.1667, 0.1748], ["N", 0.5, 0.5, 0.1748], ["N", 0.6667, 0.8333, 0.1748], ["N", 0.5, 0.0, 0.1748], ["N", 0.6667, 0.3333, 0.1748], ["N", 0.8333, 0.6667, 0.1748], ["N", 0.8333, 0.1667, 0.1748], ["Ga", 0.0, 0.5, 0.2154], ["Ga", 0.1667, 0.8333, 0.2154], ["Ga", 0.0, 0.0, 0.2154], ["Ga", 0.1667, 0.3333, 0.2154], ["Ga", 0.3333, 0.6667, 0.2154], ["Ga", 0.3333, 0.1667, 0.2154], ["Ga", 0.5, 0.5, 0.2154], ["Ga", 0.6667, 0.8333, 0.2154], ["Ga", 0.5, 0.0, 0.2154], ["Ga", 0.6667, 0.3333, 0.2154], ["Ga", 0.8333, 0.6667, 0.2154], ["Ga", 0.8333, 0.1667, 0.2154], ["N", 0.1667, 0.6667, 0.2286], ["N", 0.3333, 1.0, 0.2286], ["N", 0.1667, 0.1667, 0.2286], ["N", 0.3333, 0.5, 0.2286], ["N", 0.5, 0.8333, 0.2286], ["N", 0.5, 0.3333, 0.2286], ["N", 0.6667, 0.6667, 0.2286], ["N", 0.8333, 1.0, 0.2286], ["N", 0.6667, 0.1667, 0.2286], ["N", 0.8333, 0.5, 0.2286], ["N", 0.0, 0.8333, 0.2286], ["N", 1.0, 0.3333, 0.2286], ["H", 0.3333, 1.0, 0.2498], ["H", 0.1667, 0.1667, 0.2498], ["H", 0.3333, 0.5, 0.2498], ["H", 0.5, 0.8333, 0.2498], ["H", 0.6667, 0.6667, 0.2498], ["H", 0.6667, 0.1667, 0.2498], ["H", 0.8333, 0.5, 0.2498], ["H", 0.0, 0.8333, 0.2498], ["H", 1.0, 0.3333, 0.2498], ["Al", 0.9879, 0.8458, 0.9476], ["In", 0.3756, 0.3836, 0.8096], ["O", 0.0188, 0.4369, 0.9228], ["O", 0.4879, 0.0309, 0.785], ["O", 0.9131, 0.9902, 0.6994], ["In", 0.658, 0.4934, 0.8422], ["Al", 0.4496, 0.5264, 0.8924], ["Al", 0.8402, 0.3705, 0.9402], ["O", 0.6423, 0.8653, 0.7145], ["Al", 0.9394, 0.6639, 0.6912], ["Al", 0.7245, 0.6228, 0.7873], ["N", 0.136, 0.0323, 0.8662], ["In", 0.6976, 0.999, 0.8527], ["Al", 0.8563, 0.5085, 0.6331], ["O", 0.8621, 0.5131, 0.6693], ["O", 0.1098, 0.7654, 0.7097], ["N", 0.4949, 0.5074, 0.9607], ["O", 0.0113, 0.9986, 0.6186], ["O", 0.349, 0.224, 0.7248], ["In", 0.1313, 0.647, 0.9397], ["O", 0.0763, 0.5763, 0.8291], ["O", 0.1478, 0.3338, 0.6176], ["In", 0.9168, 0.6244, 0.8863], ["Al", 0.0251, 0.1611, 0.631], ["Al", 0.1678, 0.4893, 0.6355], ["O", 0.9898, 0.172, 0.7772], ["O", 0.8107, 0.7066, 0.7075], ["O", 0.6618, 0.8066, 0.6164], ["Al", 0.3214, 0.4857, 0.951], ["N", 0.5183, 0.9802, 0.6261], ["In", 0.7723, 0.8048, 0.8914], ["In", 0.2255, 0.904, 0.8805], ["N", 0.4642, 0.2873, 0.8342], ["In", 0.5192, 0.7343, 0.8267], ["In", 0.1931, 0.7821, 0.8142], ["O", 0.0115, 0.4995, 0.6213], ["O", 0.8184, 0.7091, 0.9621], ["O", 0.9571, 0.5162, 0.9649], ["O", 0.7446, 0.2035, 0.7343], ["Al", 0.3406, 0.0055, 0.9454], ["O", 0.7188, 0.2118, 0.9193], ["In", 0.3399, 0.9724, 0.6462], ["N", 0.3328, 0.9042, 0.8444], ["O", 0.8259, 0.448, 0.8545], ["N", 0.5355, 0.4961, 0.621], ["O", 0.6186, 0.5343, 0.7577], ["Al", 0.1137, 0.3752, 0.9064], ["Al", 0.6791, 0.6686, 0.6311], ["O", 0.5612, 0.1575, 0.6908], ["O", 0.8193, 0.8094, 0.7923], ["In", 0.4954, 0.7853, 0.646], ["O", 0.6805, 0.3416, 0.9618], ["Al", 0.9019, 0.4578, 0.8155], ["O", 0.608, 0.4274, 0.7134], ["In", 0.7075, 0.2933, 0.8831], ["O", 0.4838, 0.9865, 0.959], ["Al", 0.9919, 0.2098, 0.8136], ["O", 0.891, 0.6823, 0.7592], ["O", 0.6548, 0.8327, 0.9605], ["In", 0.3371, 0.2077, 0.8727], ["O", 0.1258, 0.7021, 0.8971], ["O", 0.0736, 0.2055, 0.9168], ["O", 0.3359, 0.3529, 0.7677], ["O", 0.5737, 0.581, 0.8106], ["O", 0.1966, 0.4869, 0.6702], ["In", 0.527, 0.3465, 0.9374], ["O", 0.2914, 0.6224, 0.962], ["O", 0.4032, 0.7452, 0.7949], ["O", 0.8742, 0.2789, 0.8132], ["O", 0.1779, 0.3261, 0.9646], ["Al", 0.2162, 0.4605, 0.705], ["O", 0.381, 0.1658, 0.6197], ["N", 0.8128, 0.7031, 0.8589], ["O", 0.3833, 0.4793, 0.7142], ["Al", 0.6457, 0.6763, 0.9487], ["O", 0.2977, 0.4814, 0.9143], ["In", 0.1973, 0.4994, 0.846], ["O", 0.3172, 0.6396, 0.6206], ["In", 0.8659, 0.261, 0.7679], ["O", 0.0691, 0.9809, 0.746], ["Al", 0.4213, 0.1973, 0.6946], ["O", 0.069, 0.3365, 0.872], ["Al", 0.9768, 0.8547, 0.7726], ["Al", 0.0221, 0.1726, 0.951], ["Al", 0.964, 0.1672, 0.6908], ["Al", 0.7554, 0.5728, 0.7333], ["O", 0.962, 0.4682, 0.7776], ["Al", 0.0046, 0.8409, 0.6326], ["In", 0.5264, 0.517, 0.6825], ["O", 0.4016, 0.88, 0.7333], ["In", 0.692, 0.0255, 0.9359], ["In", 0.7613, 0.3351, 0.6994], ["N", 0.1589, 0.8472, 0.9572], ["O", 0.0815, 0.2866, 0.7173], ["O", 0.5958, 0.6568, 0.9129], ["O", 0.0713, 0.1792, 0.6644], ["N", 0.7696, 0.9908, 0.8949], ["N", 0.6921, 0.3383, 0.6241], ["N", 0.9046, 0.057, 0.8371], ["Al", 0.2785, 0.769, 0.7075], ["O", 0.0095, 0.0088, 0.962], ["O", 0.3576, 0.0421, 0.91], ["In", 0.9388, 0.884, 0.8318], ["O", 0.3676, 0.8264, 0.6753], ["In", 0.0903, 0.9581, 0.702], ["O", 0.789, 0.4664, 0.9135], ["O", 0.8245, 0.1982, 0.679], ["O", 0.6251, 0.1376, 0.8538], ["O", 0.1708, 0.3359, 0.819], ["In", 0.0557, 0.6208, 0.7485], ["Al", 0.7531, 0.8273, 0.6967], ["N", 0.4066, 0.5674, 0.8569], ["N", 0.4881, 0.3769, 0.895], ["In", 0.707, 0.1618, 0.6409], ["In", 0.468, 0.0963, 0.8233], ["O", 0.1627, 0.8531, 0.6202], ["O", 0.8801, 0.5214, 0.7207], ["O", 0.8658, 0.1504, 0.6186], ["O", 0.279, 0.0419, 0.681], ["N", 0.8646, 0.1816, 0.9603], ["O", 0.9427, 0.8122, 0.9129], ["O", 0.4678, 0.3207, 0.6674], ["O", 0.3631, 0.1644, 0.9608], ["O", 0.207, 0.7818, 0.7716], ["In", 0.1528, 0.1973, 0.7496], ["Al", 0.3935, 0.8634, 0.7707], ["In", 0.9978, 0.1102, 0.8781], ["In", 0.5946, 0.0151, 0.7154], ["N", 0.85, 0.6724, 0.621], ["Al", 0.4569, 0.403, 0.7387], ["O", 0.2031, 0.5965, 0.7218], ["O", 0.0789, 0.8852, 0.8032], ["Al", 0.5148, 0.33, 0.6324], ["N", 0.6372, 0.717, 0.6663], ["O", 0.9971, 0.8141, 0.6681], ["O", 0.7818, 0.5197, 0.8062]]}, "structure_after_r2scan": {"lattice_angstrom": [[9.567, 5.524, 0.0], [-9.567, 5.524, 0.0], [0.0, 0.0, 48.239]], "sites_fractional": [["Ga", 0.003, 0.4985, 0.5815], ["Ga", 0.169, 0.8331, 0.5818], ["Ga", 0.0019, 0.9976, 0.5795], ["Ga", 0.1714, 0.3358, 0.5799], ["Ga", 0.3352, 0.6638, 0.5821], ["Ga", 0.3392, 0.1632, 0.5821], ["Ga", 0.5041, 0.4985, 0.5831], ["Ga", 0.6676, 0.8309, 0.5792], ["Ga", 0.5033, 0.9947, 0.5854], ["Ga", 0.67, 0.3306, 0.5834], ["Ga", 0.8333, 0.6651, 0.5811], ["Ga", 0.8393, 0.1642, 0.5806], ["N", 0.1685, 0.6661, 0.569], ["N", 0.3382, 0.9961, 0.5692], ["N", 0.1718, 0.1666, 0.5688], ["N", 0.338, 0.5001, 0.5682], ["N", 0.4988, 0.8313, 0.5686], ["N", 0.5042, 0.3306, 0.5684], ["N", 0.6686, 0.664, 0.567], ["N", 0.8363, 0.9982, 0.5671], ["N", 0.6688, 0.1624, 0.57], ["N", 0.8359, 0.4976, 0.5688], ["N", 0.0027, 0.8317, 0.5678], ["N", 0.0023, 0.3335, 0.5675], ["Ga", 0.167, 0.6668, 0.5282], ["Ga", 0.3347, 0.9996, 0.5285], ["Ga", 0.1682, 0.1671, 0.5279], ["Ga", 0.335, 0.5007, 0.5279], ["Ga", 0.4991, 0.8336, 0.5281], ["Ga", 0.5009, 0.3336, 0.5283], ["Ga", 0.6665, 0.6656, 0.5274], ["Ga", 0.8335, 0.9998, 0.5271], ["Ga", 0.6659, 0.1658, 0.5288], ["Ga", 0.8332, 0.4993, 0.5282], ["Ga", 0.0002, 0.8326, 0.5275], ["Ga", 1.0, 0.3337, 0.5274], ["N", 0.0, 0.5, 0.5145], ["N", 0.1667, 0.8333, 0.5145], ["N", 0.0, 0.0, 0.5145], ["N", 0.1667, 0.3333, 0.5145], ["N", 0.3333, 0.6667, 0.5145], ["N", 0.3333, 0.1667, 0.5145], ["N", 0.5, 0.5, 0.5145], ["N", 0.6667, 0.8333, 0.5145], ["N", 0.5, 0.0, 0.5145], ["N", 0.6667, 0.3333, 0.5145], ["N", 0.8333, 0.6667, 0.5145], ["N", 0.8333, 0.1667, 0.5145], ["Ga", 0.0, 0.5, 0.474], ["Ga", 0.1667, 0.8333, 0.474], ["Ga", 0.0, 0.0, 0.474], ["Ga", 0.1667, 0.3333, 0.474], ["Ga", 0.3333, 0.6667, 0.474], ["Ga", 0.3333, 0.1667, 0.474], ["Ga", 0.5, 0.5, 0.474], ["Ga", 0.6667, 0.8333, 0.474], ["Ga", 0.5, 0.0, 0.474], ["Ga", 0.6667, 0.3333, 0.474], ["Ga", 0.8333, 0.6667, 0.474], ["Ga", 0.8333, 0.1667, 0.474], ["N", 0.1667, 0.6667, 0.4607], ["N", 0.3333, 1.0, 0.4607], ["N", 0.1667, 0.1667, 0.4607], ["N", 0.3333, 0.5, 0.4607], ["N", 0.5, 0.8333, 0.4607], ["N", 0.5, 0.3333, 0.4607], ["N", 0.6667, 0.6667, 0.4607], ["N", 0.8333, 1.0, 0.4607], ["N", 0.6667, 0.1667, 0.4607], ["N", 0.8333, 0.5, 0.4607], ["N", 0.0, 0.8333, 0.4607], ["N", 1.0, 0.3333, 0.4607], ["Ga", 0.1667, 0.6667, 0.4201], ["Ga", 0.3333, 1.0, 0.4201], ["Ga", 0.1667, 0.1667, 0.4201], ["Ga", 0.3333, 0.5, 0.4201], ["Ga", 0.5, 0.8333, 0.4201], ["Ga", 0.5, 0.3333, 0.4201], ["Ga", 0.6667, 0.6667, 0.4201], ["Ga", 0.8333, 1.0, 0.4201], ["Ga", 0.6667, 0.1667, 0.4201], ["Ga", 0.8333, 0.5, 0.4201], ["Ga", 0.0, 0.8333, 0.4201], ["Ga", 1.0, 0.3333, 0.4201], ["N", 0.0, 0.5, 0.4069], ["N", 0.1667, 0.8333, 0.4069], ["N", 0.0, 0.0, 0.4069], ["N", 0.1667, 0.3333, 0.4069], ["N", 0.3333, 0.6667, 0.4069], ["N", 0.3333, 0.1667, 0.4069], ["N", 0.5, 0.5, 0.4069], ["N", 0.6667, 0.8333, 0.4069], ["N", 0.5, 0.0, 0.4069], ["N", 0.6667, 0.3333, 0.4069], ["N", 0.8333, 0.6667, 0.4069], ["N", 0.8333, 0.1667, 0.4069], ["Ga", 0.0, 0.5, 0.3663], ["Ga", 0.1667, 0.8333, 0.3663], ["Ga", 0.0, 0.0, 0.3663], ["Ga", 0.1667, 0.3333, 0.3663], ["Ga", 0.3333, 0.6667, 0.3663], ["Ga", 0.3333, 0.1667, 0.3663], ["Ga", 0.5, 0.5, 0.3663], ["Ga", 0.6667, 0.8333, 0.3663], ["Ga", 0.5, 0.0, 0.3663], ["Ga", 0.6667, 0.3333, 0.3663], ["Ga", 0.8333, 0.6667, 0.3663], ["Ga", 0.8333, 0.1667, 0.3663], ["N", 0.1667, 0.6667, 0.353], ["N", 0.3333, 1.0, 0.353], ["N", 0.1667, 0.1667, 0.353], ["N", 0.3333, 0.5, 0.353], ["N", 0.5, 0.8333, 0.353], ["N", 0.5, 0.3333, 0.353], ["N", 0.6667, 0.6667, 0.353], ["N", 0.8333, 1.0, 0.353], ["N", 0.6667, 0.1667, 0.353], ["N", 0.8333, 0.5, 0.353], ["N", 0.0, 0.8333, 0.353], ["N", 1.0, 0.3333, 0.353], ["H", 0.3333, 1.0, 0.3319], ["H", 0.1667, 0.1667, 0.3319], ["H", 0.3333, 0.5, 0.3319], ["H", 0.5, 0.8333, 0.3319], ["H", 0.6667, 0.6667, 0.3319], ["H", 0.6667, 0.1667, 0.3319], ["H", 0.8333, 0.5, 0.3319], ["H", 0.0, 0.8333, 0.3319], ["H", 1.0, 0.3333, 0.3319], ["Ga", 0.9925, 0.5026, 0.0012], ["Ga", 0.1642, 0.8366, 0.9975], ["Ga", 0.9972, 0.0009, 0.0018], ["Ga", 0.1649, 0.3365, 0.0036], ["Ga", 0.3275, 0.6682, 1.0], ["Ga", 0.334, 0.1692, 0.9993], ["Ga", 0.4986, 0.5018, 0.001], ["Ga", 0.6647, 0.8397, 0.9996], ["Ga", 0.498, 0.0017, 0.9977], ["Ga", 0.6668, 0.3347, 0.9999], ["Ga", 0.828, 0.6679, 0.0002], ["Ga", 0.8342, 0.1716, 0.9986], ["N", 0.1632, 0.6711, 0.0128], ["N", 0.3315, 0.0008, 0.0123], ["N", 0.1668, 0.1674, 0.0137], ["N", 0.3328, 0.5043, 0.0141], ["N", 0.4956, 0.835, 0.0123], ["N", 0.4988, 0.3347, 0.0132], ["N", 0.6636, 0.6713, 0.0135], ["N", 0.8315, 0.0026, 0.0135], ["N", 0.6645, 0.1659, 0.0125], ["N", 0.8264, 0.5031, 0.0145], ["N", 0.9981, 0.8337, 0.0129], ["N", 0.9983, 0.3384, 0.0142], ["Ga", 0.1663, 0.6677, 0.0534], ["Ga", 0.3333, 0.9997, 0.053], ["Ga", 0.1674, 0.1663, 0.0542], ["Ga", 0.334, 0.5013, 0.0543], ["Ga", 0.4995, 0.834, 0.0532], ["Ga", 0.5001, 0.3333, 0.0536], ["Ga", 0.6667, 0.6677, 0.0538], ["Ga", 0.8327, 0.0004, 0.0538], ["Ga", 0.6662, 0.166, 0.0531], ["Ga", 0.8319, 0.5004, 0.0542], ["Ga", 0.0002, 0.8328, 0.0536], ["Ga", 0.9987, 0.3336, 0.0542], ["N", 0.0, 0.5, 0.0671], ["N", 0.1667, 0.8333, 0.0671], ["N", 0.0, 0.0, 0.0671], ["N", 0.1667, 0.3333, 0.0671], ["N", 0.3333, 0.6667, 0.0671], ["N", 0.3333, 0.1667, 0.0671], ["N", 0.5, 0.5, 0.0671], ["N", 0.6667, 0.8333, 0.0671], ["N", 0.5, 0.0, 0.0671], ["N", 0.6667, 0.3333, 0.0671], ["N", 0.8333, 0.6667, 0.0671], ["N", 0.8333, 0.1667, 0.0671], ["Ga", 0.0, 0.5, 0.1077], ["Ga", 0.1667, 0.8333, 0.1077], ["Ga", 0.0, 0.0, 0.1077], ["Ga", 0.1667, 0.3333, 0.1077], ["Ga", 0.3333, 0.6667, 0.1077], ["Ga", 0.3333, 0.1667, 0.1077], ["Ga", 0.5, 0.5, 0.1077], ["Ga", 0.6667, 0.8333, 0.1077], ["Ga", 0.5, 0.0, 0.1077], ["Ga", 0.6667, 0.3333, 0.1077], ["Ga", 0.8333, 0.6667, 0.1077], ["Ga", 0.8333, 0.1667, 0.1077], ["N", 0.1667, 0.6667, 0.121], ["N", 0.3333, 1.0, 0.121], ["N", 0.1667, 0.1667, 0.121], ["N", 0.3333, 0.5, 0.121], ["N", 0.5, 0.8333, 0.121], ["N", 0.5, 0.3333, 0.121], ["N", 0.6667, 0.6667, 0.121], ["N", 0.8333, 1.0, 0.121], ["N", 0.6667, 0.1667, 0.121], ["N", 0.8333, 0.5, 0.121], ["N", 0.0, 0.8333, 0.121], ["N", 1.0, 0.3333, 0.121], ["Ga", 0.1667, 0.6667, 0.1615], ["Ga", 0.3333, 1.0, 0.1615], ["Ga", 0.1667, 0.1667, 0.1615], ["Ga", 0.3333, 0.5, 0.1615], ["Ga", 0.5, 0.8333, 0.1615], ["Ga", 0.5, 0.3333, 0.1615], ["Ga", 0.6667, 0.6667, 0.1615], ["Ga", 0.8333, 1.0, 0.1615], ["Ga", 0.6667, 0.1667, 0.1615], ["Ga", 0.8333, 0.5, 0.1615], ["Ga", 0.0, 0.8333, 0.1615], ["Ga", 1.0, 0.3333, 0.1615], ["N", 0.0, 0.5, 0.1748], ["N", 0.1667, 0.8333, 0.1748], ["N", 0.0, 0.0, 0.1748], ["N", 0.1667, 0.3333, 0.1748], ["N", 0.3333, 0.6667, 0.1748], ["N", 0.3333, 0.1667, 0.1748], ["N", 0.5, 0.5, 0.1748], ["N", 0.6667, 0.8333, 0.1748], ["N", 0.5, 0.0, 0.1748], ["N", 0.6667, 0.3333, 0.1748], ["N", 0.8333, 0.6667, 0.1748], ["N", 0.8333, 0.1667, 0.1748], ["Ga", 0.0, 0.5, 0.2154], ["Ga", 0.1667, 0.8333, 0.2154], ["Ga", 0.0, 0.0, 0.2154], ["Ga", 0.1667, 0.3333, 0.2154], ["Ga", 0.3333, 0.6667, 0.2154], ["Ga", 0.3333, 0.1667, 0.2154], ["Ga", 0.5, 0.5, 0.2154], ["Ga", 0.6667, 0.8333, 0.2154], ["Ga", 0.5, 0.0, 0.2154], ["Ga", 0.6667, 0.3333, 0.2154], ["Ga", 0.8333, 0.6667, 0.2154], ["Ga", 0.8333, 0.1667, 0.2154], ["N", 0.1667, 0.6667, 0.2286], ["N", 0.3333, 1.0, 0.2286], ["N", 0.1667, 0.1667, 0.2286], ["N", 0.3333, 0.5, 0.2286], ["N", 0.5, 0.8333, 0.2286], ["N", 0.5, 0.3333, 0.2286], ["N", 0.6667, 0.6667, 0.2286], ["N", 0.8333, 1.0, 0.2286], ["N", 0.6667, 0.1667, 0.2286], ["N", 0.8333, 0.5, 0.2286], ["N", 0.0, 0.8333, 0.2286], ["N", 1.0, 0.3333, 0.2286], ["H", 0.3333, 1.0, 0.2498], ["H", 0.1667, 0.1667, 0.2498], ["H", 0.3333, 0.5, 0.2498], ["H", 0.5, 0.8333, 0.2498], ["H", 0.6667, 0.6667, 0.2498], ["H", 0.6667, 0.1667, 0.2498], ["H", 0.8333, 0.5, 0.2498], ["H", 0.0, 0.8333, 0.2498], ["H", 1.0, 0.3333, 0.2498], ["Al", 0.9853, 0.8498, 0.9473], ["In", 0.3624, 0.3698, 0.8087], ["O", 0.0208, 0.4411, 0.9226], ["O", 0.4757, 0.0426, 0.7844], ["O", 0.8942, 0.9925, 0.6997], ["In", 0.65, 0.4967, 0.842], ["Al", 0.4516, 0.5331, 0.8931], ["Al", 0.8412, 0.3762, 0.9397], ["O", 0.6206, 0.8643, 0.7133], ["Al", 0.9267, 0.6688, 0.6916], ["Al", 0.7129, 0.6224, 0.7869], ["N", 0.1413, 0.0321, 0.8657], ["In", 0.7436, 0.0851, 0.858], ["Al", 0.8503, 0.5112, 0.6334], ["O", 0.8539, 0.5175, 0.6697], ["O", 0.095, 0.7706, 0.7105], ["N", 0.4945, 0.5133, 0.9612], ["O", 0.0069, 0.0017, 0.6188], ["O", 0.3327, 0.226, 0.7242], ["In", 0.1289, 0.6502, 0.9397], ["O", 0.0647, 0.5814, 0.8307], ["O", 0.143, 0.3357, 0.6181], ["In", 0.912, 0.6329, 0.8864], ["Al", 0.0199, 0.1634, 0.6315], ["Al", 0.1615, 0.4922, 0.6354], ["O", 0.9832, 0.1819, 0.7779], ["O", 0.7995, 0.7131, 0.7079], ["O", 0.6558, 0.8085, 0.6164], ["Al", 0.3197, 0.4893, 0.9514], ["N", 0.5113, 0.982, 0.6264], ["In", 0.7631, 0.8125, 0.891], ["In", 0.2318, 0.903, 0.8796], ["N", 0.4549, 0.2872, 0.8352], ["In", 0.489, 0.7121, 0.8236], ["In", 0.1695, 0.79, 0.8151], ["O", 0.0051, 0.501, 0.6215], ["O", 0.8181, 0.7126, 0.9623], ["O", 0.9573, 0.518, 0.9649], ["O", 0.7315, 0.2067, 0.7348], ["Al", 0.3391, 0.0098, 0.945], ["O", 0.7235, 0.2228, 0.9172], ["In", 0.3315, 0.9745, 0.646], ["N", 0.3316, 0.8943, 0.8429], ["O", 0.8117, 0.45, 0.8561], ["N", 0.5274, 0.4974, 0.6214], ["O", 0.6047, 0.5332, 0.7579], ["Al", 0.1129, 0.3743, 0.9071], ["Al", 0.6706, 0.6702, 0.6313], ["O", 0.5472, 0.1611, 0.6917], ["O", 0.7983, 0.8099, 0.7923], ["In", 0.4869, 0.7887, 0.6462], ["O", 0.679, 0.3405, 0.9619], ["Al", 0.8922, 0.4613, 0.8167], ["O", 0.593, 0.435, 0.7127], ["In", 0.668, 0.3137, 0.8869], ["O", 0.4839, 0.9926, 0.9586], ["Al", 0.992, 0.2221, 0.8141], ["O", 0.875, 0.685, 0.7597], ["O", 0.6549, 0.8383, 0.9607], ["In", 0.3356, 0.2078, 0.8744], ["O", 0.1212, 0.7037, 0.8967], ["O", 0.0764, 0.2065, 0.9176], ["O", 0.3229, 0.352, 0.7674], ["O", 0.5587, 0.5727, 0.8105], ["O", 0.1925, 0.4898, 0.6701], ["In", 0.5227, 0.353, 0.9403], ["O", 0.2916, 0.6272, 0.9617], ["O", 0.4449, 0.7721, 0.7889], ["O", 0.8648, 0.2815, 0.8156], ["O", 0.1767, 0.33, 0.9649], ["Al", 0.2022, 0.4653, 0.7053], ["O", 0.3753, 0.1669, 0.6197], ["N", 0.8012, 0.7071, 0.8588], ["O", 0.3673, 0.4821, 0.7146], ["Al", 0.6474, 0.683, 0.9492], ["O", 0.2984, 0.4788, 0.9145], ["In", 0.1888, 0.5083, 0.8484], ["O", 0.311, 0.6418, 0.6206], ["In", 0.8516, 0.2622, 0.7686], ["O", 0.0501, 0.9846, 0.7456], ["Al", 0.4045, 0.1962, 0.6943], ["O", 0.0735, 0.3347, 0.8725], ["Al", 0.9555, 0.8596, 0.7719], ["Al", 0.0207, 0.1749, 0.9516], ["Al", 0.9492, 0.1699, 0.6909], ["Al", 0.7397, 0.5759, 0.7329], ["O", 0.9514, 0.469, 0.7788], ["Al", 0.9969, 0.8426, 0.6325], ["In", 0.4999, 0.5142, 0.681], ["O", 0.3855, 0.8881, 0.7332], ["In", 0.6901, 0.0369, 0.9363], ["In", 0.747, 0.3391, 0.6996], ["N", 0.1577, 0.8508, 0.9567], ["O", 0.0657, 0.2911, 0.7174], ["O", 0.5948, 0.6621, 0.9134], ["O", 0.0601, 0.1784, 0.6654], ["N", 0.775, 0.0041, 0.896], ["N", 0.6858, 0.3412, 0.6242], ["N", 0.9055, 0.069, 0.8381], ["Al", 0.2637, 0.7748, 0.7075], ["O", 0.007, 0.0112, 0.9623], ["O", 0.3586, 0.0477, 0.9094], ["In", 0.9158, 0.8835, 0.8311], ["O", 0.3519, 0.8271, 0.6751], ["In", 0.0744, 0.9633, 0.7012], ["O", 0.7926, 0.4832, 0.9157], ["O", 0.8123, 0.2029, 0.679], ["O", 0.6061, 0.1513, 0.857], ["O", 0.1699, 0.3537, 0.8191], ["In", 0.0422, 0.6239, 0.7493], ["Al", 0.7355, 0.8278, 0.6967], ["N", 0.4044, 0.5884, 0.8592], ["N", 0.4948, 0.3804, 0.8957], ["In", 0.6999, 0.1643, 0.6404], ["In", 0.4581, 0.0957, 0.8238], ["O", 0.1546, 0.8532, 0.6203], ["O", 0.8656, 0.5247, 0.7213], ["O", 0.8614, 0.1538, 0.619], ["O", 0.2644, 0.041, 0.6807], ["N", 0.8643, 0.1872, 0.9602], ["O", 0.935, 0.8201, 0.9126], ["O", 0.4526, 0.3194, 0.6671], ["O", 0.3597, 0.1669, 0.9608], ["O", 0.2018, 0.7729, 0.774], ["In", 0.1395, 0.2014, 0.7487], ["Al", 0.3878, 0.8731, 0.7704], ["In", 0.0075, 0.1045, 0.8797], ["In", 0.5806, 0.019, 0.7157], ["N", 0.8422, 0.6735, 0.621], ["Al", 0.4441, 0.4056, 0.7381], ["O", 0.1874, 0.6011, 0.7216], ["O", 0.0603, 0.8913, 0.8023], ["Al", 0.5076, 0.3314, 0.6325], ["N", 0.6229, 0.7164, 0.6663], ["O", 0.9836, 0.8172, 0.668], ["O", 0.7748, 0.5247, 0.8066]]}, "definitions": "The barrier for holes is the channel's valence edge less the insulator's, and that for electrons is the insulator's conduction edge less the channel's. By our own rule, the glass's valence edge passes over one filled level for every 20 anions, which in oxides usually puts it 0.2 to 0.7 eV under the highest, and with nitrogen can put it further. Its conduction edge passes over up to as many empty levels that are spread over fewer than ten atoms.", "run_times": ["r²SCAN and HSE06 on the channel's crystal (4 atoms): 11 s on 16 vCPUs (Intel Xeon).", "melt, quench and vibrations of the glass with PET-MAD, 6 runs (123 atoms): 1,478 to 2,687 s each on 4 vCPUs (AMD EPYC, Intel Xeon).", "r²SCAN relaxation of the glass in the DFT code, 6 runs (123 atoms): 149 to 577 s each on 16 vCPUs (Intel Xeon).", "levels of the glass in the DFT code, once with HSE06 and twice with dielectric-dependent PBE0, 6 runs (123 atoms): 332 to 1,679 s each on 16 vCPUs (Intel Xeon).", "melt and quench of the insulator on the channel with PET-MAD, 10 runs (304 atoms): 1,316 to 3,670 s each on 16 vCPUs (AMD EPYC).", "r²SCAN relaxation of the stack in the DFT code, 10 runs (394 atoms): 278 to 1,284 s each on 16 vCPUs (Intel Xeon)."]}